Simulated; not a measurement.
{"formula": "LaAgTiO4", "space_group": "P4/nmm", "property": "band gap under pressure", "method": {"name": "r²SCAN, from cells of slightly less and more volume with the shape and atoms relaxed, at 0 K", "program": "dft", "known_error": "In our tests of r²SCAN on nine mostly stiff crystals without moments, the gap's dE/d ln V was on average 1.0 eV from the measured one and its dE/dP 7 meV per GPa, though a soft crystal's error per GPa can be many times that."}, "notes": ["The remaining notes are on the crystal's structure and ground state.", "r²SCAN puts Cu's and Ag's filled d levels too high, so such a compound's gap is typically 0.8 to 1.5 eV too narrow, and can close."], "caution": "Some of these results are doubtful; see the notes after them.", "values": {"gap_slope_with_pressure_meV_per_GPa": 31.9, "gap_slope_with_log_volume_eV": -4.04, "least_direct_gap_slope_with_log_volume_eV": -12.9, "hydrostatic_bulk_modulus_GPa": 127}, "structure": {"origin_choice": 2, "cell": {"a": 3.717, "c": 13.532}, "sites": [["Ag", "2c", 0.25, 0.25, 0.0759], ["La", "2c", 0.25, 0.25, 0.3923], ["Ti", "2c", 0.25, 0.25, 0.7739], ["O", "2c", 0.25, 0.25, 0.5692], ["O", "2c", 0.25, 0.25, 0.9046], ["O", "4f", 0.75, 0.25, 0.2649]], "relaxed_in": "r²SCAN", "starting_structure": "a measured one from the Crystallography Open Database"}, "ground_state": {"method": "r²SCAN", "program": "dft", "energy_above_hull_meV_per_atom": 83, "band_gap_eV": 1.93, "magnetic_order": "none"}, "notes_on_the_results": {"notes": ["With 2% less and more volume (steps of 0.02 in ln V), and the shape and atoms relaxed, the pressure changes by +2.63 and −2.43 GPa, which is a bulk modulus of 127 GPa. Each 1% of volume changes a by 0.22% and c by 0.55%.", "The r²SCAN gap changes by +83 meV when squeezed and by −79 meV when stretched, so dE/d ln V is −4.04 eV and dE/dP is 31.9 meV per GPa.", "The least direct gap changes by +256 meV when squeezed and by −260 meV when stretched, so its dE/d ln V is −12.89 eV and its dE/dP is 101.8 meV per GPa.", "In this method a strain lowers the structure's energy, so it is mechanically unstable, and these results are for it with its symmetry kept."]}, "run_times": {"this_property": ["r²SCAN relaxation in a fixed cell, 5 runs (14 atoms, 196 k-points): from 7 s to 12 s (both of those: 4 steps) on 16 vCPUs (AMD EPYC), summing to 47 s.", "r²SCAN single point with band energies, 3 runs (14 atoms, 50 k-points, bands at 26 k-points): 5 to 8 s each on 4 vCPUs (AMD EPYC), summing to 18 s.", "Together these used 14 vCPU-minutes."]}}